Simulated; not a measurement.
{"formula": "EuAl3(BO3)4", "space_group": "C2", "property": "Bader charges", "method": {"name": "r²SCAN, with Bader's analysis of the density", "program": "our DFT code", "known_error": "In our tests on over 100 crystals, our DFT code's and VASP's mean charges of an element differed by 0.01 e in the median, and by about 0.3 e at most, in perchlorates, where our DFT code's match a calculation with all the electrons."}, "notes": ["Sites are numbered by element in the order of the structure's list, and are given only where an element's atoms differ by 0.05 e or more.", "A Bader charge is not an oxidation state: in a salt it's usually smaller, and in an alloy it also counts how the atoms share the space.", "Our own script averages the atoms' charges, and gives any maximum of the density on a bond between two like atoms of a non-metal or metalloid to those atoms.", "The remaining notes are on the crystal's structure and ground state.", "r²SCAN puts Eu's filled 4f levels too high, which narrows the gap of a compound of divalent Eu or closes it, and its volume can be 5% too small. It also binds trivalent Eu too weakly, by about 0.6 eV for each Eu atom beyond its usual error, in our test against measurement.", "Beside the open 4f shell of trivalent Ce, Eu or Yb, the gap in r²SCAN usually opens at the 4f levels, and was 4 to 8 times too narrow in our tests on five oxides.", "r²SCAN can choose the wrong magnetic order, or give one to a crystal that really has none."], "caution": "The crystal's structure or ground state is in some doubt; see the notes after the results.", "values": {"mean_charges_e": {"Eu": 2.17, "Al": 2.61, "B": 2.43, "O": -1.64}, "charges_of_unlike_sites_e": {"O1": -1.67, "O2": -1.68, "O3": -1.68, "O4": -1.62, "O5": -1.62, "O6": -1.61, "O7": -1.66}, "mean_basin_volumes_Å3": {"Eu": 14.6, "Al": 3.2, "B": 1.4, "O": 12.7}}, "structure": {"cell": {"a": 7.308, "b": 9.226, "c": 5.925, "beta": 114.28}, "sites": [["Eu", "2a", 0, 0, 0], ["Al", "2a", 0, 0.5759, 0], ["Al", "4c", 0.2191, 0.2378, 0.5493], ["B", "2b", 0, 0.519, 0.5], ["B", "2b", 0, 0.9587, 0.5], ["B", "4c", 0.2175, 0.2945, 0.0569], ["O", "2b", 0, 0.1084, 0.5], ["O", "2b", 0, 0.3689, 0.5], ["O", "4c", 0.074, 0.5931, 0.3518], ["O", "4c", 0.1031, 0.8898, 0.3863], ["O", "4c", 0.1703, 0.2135, 0.2174], ["O", "4c", 0.1985, 0.442, 0.0362], ["O", "4c", 0.2, 0.728, 0.0897]], "relaxed_in": "r²SCAN", "starting_structure": "a calculated one from the Materials Project"}, "ground_state": {"method": "r²SCAN", "program": "our DFT code", "energy_above_hull_meV_per_atom": 0, "magnetic_order": "ferromagnetic", "kind_of_order_is_decided_in_this_method": false}, "notes_on_the_results": {"notes": ["The remaining notes are on the crystal's structure and ground state.", "The crystal's relaxation began in space group R32 with 20 atoms in the primitive cell, and didn't keep that symmetry.", "Its Eu has a moment of about 6 μB, which marks it as trivalent, or nearly so. The real trivalent ion has no moment in its ground state, since its orbital moment, which is left out here, cancels its spin. r²SCAN also puts its one empty majority-spin 4f level at or just above the Fermi level, which closes any real gap or makes it far too narrow.", "The magnetic order is undecided, since the lowest states are too close to rank with confidence."]}, "run_times": {"this_property": ["Our DFT code, r²SCAN single point with Bader charges (20 atoms, 245 k-points, spin-polarised): 39 s on 16 vCPUs (AMD EPYC)."]}}